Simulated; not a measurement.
{"formula": "VCrRu", "space_group": "Amm2", "property": "electric field gradients and quadrupole couplings", "method": {"name": "r²SCAN", "program": "dft", "known_error": "In our tests on 74 crystals, none a known magnet or with a U, 83 quadrupole couplings lay typically 10% from the measured ones, but small ones can be far off, and in four salts with nearly degenerate d orbitals Fe's Mössbauer splittings were mostly 1.6 to 3 times too large."}, "notes": ["The gradients are for atoms at rest. Vzz is the tensor's principal value of largest size. A coupling is the size of eQVzz/h, for the isotope's tabulated quadrupole moment Q (Stone, IAEA, INDC(NDS)-0833, 2021). A site's number counts its element's sites in the structure's order.", "The gradients are those of the magnetic state, whose order, uneven filling of the orbitals or slight distortion can give a site a gradient or an asymmetry that the structure's symmetry forbids. Where it makes a site's atoms differ, the largest is given. An NQR line leaves out the hyperfine field of that order, which would split it.", "The remaining notes are on the crystal's structure and ground state.", "r²SCAN puts the magnetic metals Cr, Fe and Co too low in energy beside many of their compounds, so one that has been made can seem unstable, most of all where that element is among its competing phases.", "r²SCAN can give a metal moments that are too large, or that the real one lacks, and can choose the wrong order."], "caution": "Some of these results are doubtful; see the notes after them.", "structure": {"cell": {"a": 2.959, "b": 4.218, "c": 12.681}, "sites": [["V", "2a", 0, 0, 0], ["V", "2a", 0, 0, 0.3339], ["Cr", "2a", 0, 0, 0.6564], ["Cr", "2b", 0.5, 0, 0.4992], ["Ru", "2b", 0.5, 0, 0.1722], ["Ru", "2b", 0.5, 0, 0.8354]], "relaxed_in": "r²SCAN", "starting_structure": "a calculated one from the Alexandria database"}, "values": {"sites": {"V1": {"Vzz_1e21_V_per_m2": -0.46, "asymmetry": 0.13, "Vzz_axis": "along a", "isotope": "51V", "quadrupole_coupling_size_MHz": 0.578, "highest_NQR_line_MHz": 0.124}, "V2": {"Vzz_1e21_V_per_m2": -0.55, "asymmetry": 0.56, "Vzz_axis": "along a", "isotope": "51V", "quadrupole_coupling_size_MHz": 0.686, "highest_NQR_line_MHz": 0.142}, "Cr1": {"Vzz_1e21_V_per_m2": 2.02, "asymmetry": 0.45, "isotope": "53Cr", "quadrupole_coupling_size_MHz": 7.32, "highest_NQR_line_MHz": 3.79}, "Cr2": {"Vzz_1e21_V_per_m2": -1.44, "asymmetry": 0.13, "isotope": "53Cr", "quadrupole_coupling_size_MHz": 5.21, "highest_NQR_line_MHz": 2.61}, "Ru1": {"Vzz_1e21_V_per_m2": 1.34, "asymmetry": 0.99, "isotope": "101Ru", "quadrupole_coupling_size_MHz": 14.9, "highest_NQR_line_MHz": 3.95}, "Ru2": {"Vzz_1e21_V_per_m2": 0.98, "asymmetry": 0.86, "isotope": "101Ru", "quadrupole_coupling_size_MHz": 10.9, "highest_NQR_line_MHz": 2.96}}}, "ground_state": {"method": "r²SCAN", "program": "dft", "energy_above_hull_meV_per_atom": 57, "magnetic_order": "ferrimagnetic"}, "notes_on_the_results": {"notes": ["By Löwdin's projections, V1's d orbitals hold 3.85 electrons, and dxy + dx²−y² − (dxz + dyz)/2 − dz² is −0.02, with z along the axis of Vzz; V2's d orbitals hold 3.83 electrons, and dxy + dx²−y² − (dxz + dyz)/2 − dz² is −0.02, with z along the axis of Vzz. These counts move charge from anions to cations, so they compare only between sites with like neighbours, and to about 0.03 electron. A positive imbalance makes Vzz more positive, but uneven p orbitals, which aren't counted, often outweigh it.", "At Cr1, Cr2, Ru1 and Ru2, a coarser mesh of k-points may change the gradient by up to a quarter, or by 0.04 × 10²¹ V/m² where it is small.", "Where the asymmetry is near 1, Vzz's sign and axis say little."]}, "run_times": {"this_property": ["r²SCAN single point with electric field gradients, 2 runs (6 atoms, spin-polarised): 87 s (2,250 k-points) and 2.7 min (5,100 k-points) on 16 vCPUs (AMD EPYC).", "r²SCAN single point (6 atoms, 1,080 k-points, spin-polarised): 3.1 min on 4 vCPUs (AMD EPYC).", "Together these used 79 vCPU-minutes."]}}